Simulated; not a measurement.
{"formula": "KMgRhF6", "space_group": "Imma", "property": "refractive index and optical absorption", "method": {"name": "r²SCAN by independent particles, moved to HSE06's gap, without excitons, local fields, phonons or spin–orbit coupling", "program": "dft", "known_error": "In our tests on 54 crystals with direct gaps over 1.2 eV, it missed the refractive index measured below the gap by 3% on average, while Abbe numbers were about a quarter too high, and absorption near the edge was often only half the measured."}, "notes": ["If this gap lies between the filled and the empty d levels of Rh, excitations within that shell can absorb light far below it.", "The onsets share the error of HSE06's gap. In our tests on 13 compounds of Ru, Rh or Os without moments, to which it gave under 2.3 eV, HSE06's gap was always wider than the measured one, by 0.35 eV on average.", "Coordinates of k are in the reciprocal axes of the conventional cell.", "The remaining notes are on the crystal's structure and ground state.", "In our tests on compounds of Rh, Ir, Pd, Pt or Au with oxygen or a halogen, the gap in r²SCAN was typically 30 to 50% narrower than HSE06's, which may itself be too wide."], "structure": {"cell": {"a": 7.186, "b": 7.187, "c": 10.414}, "sites": [["K", "4e", 0, 0.25, 0.5722], ["Mg", "4c", 0.25, 0.25, 0.25], ["Rh", "4a", 0, 0, 0], ["F", "4e", 0, 0.25, 0.3105], ["F", "4e", 0, 0.25, 0.9189], ["F", "16j", 0.2074, 0.0524, 0.1189]], "relaxed_in": "r²SCAN", "starting_structure": "a calculated one from the Alexandria database"}, "values": {"refractive_index_at_long_wavelengths": 1.52, "electronic_permittivity": 2.31, "refractive_index_at_589_nm": 1.54, "refractive_index_at_589_nm_by_polarisation": {"along a": 1.53, "along b": 1.59, "along c": 1.5}, "birefringence_at_long_wavelengths": 0.07, "birefringence_at_589_nm": 0.093, "abbe_number": 32, "onset_of_direct_absorption_at_1_per_μm_eV": 4.04, "onset_above_band_gap_eV": 0.27, "onset_of_direct_absorption_at_10_per_μm_eV": 4.41, "direct_absorption_at_589_nm_per_μm": 0, "efficiency_of_an_ideal_solar_cell_0.5_μm_thick_by_direct_absorption_percent": 0.0}, "ground_state": {"method": "r²SCAN", "program": "dft", "energy_above_hull_meV_per_atom": 16, "magnetic_order": "none"}, "notes_on_the_results": {"notes": ["Every transition is moved up by 1.88 eV, which makes the least direct gap 3.81 eV, as in HSE06. The band gap in HSE06 is 3.77 eV, and without phonons nothing is absorbed between the two.", "The transition across r²SCAN's least direct gap, at the zone-boundary point k = (0, 0, 1), is forbidden or nearly so: its Kane energy 2|p|²/m is under 0.01 eV. No transition at that point up to 3.0 eV higher has a mean Kane energy of 1 eV.", "Some polarisation reaches 1 per μm at 4.03 eV, and at 4.87 eV all of them do, a spread of 0.84 eV. By axis, it is first reached at 4.87 eV along a, 4.03 eV along b and 4.05 eV along c.", "Up to 11 eV, the mean ε₂, smoothed by 0.1 eV, has peaks of 1.3 at 4.5 eV, 1.3 at 7.5 eV, 2.2 at 8.1 eV and 2.6 at 9.5 eV."]}, "run_times": {"this_property": ["HSE06 single point with band energies (18 atoms, 48 k-points, bands at 5 k-points): 48 s on 16 vCPUs (Intel Xeon).", "r²SCAN single point with independent-particle optics (18 atoms, 72 k-points, 36-point k-mesh for the optics, 145 bands, k·p interpolation between the k-points): 70 s on 4 vCPUs (AMD EPYC).", "r²SCAN single point with independent-particle optics (18 atoms, 72 k-points, 1 k-point for the optics, 37 empty bands): 35 s on 4 vCPUs (Intel Xeon).", "Together these used 20 vCPU-minutes."]}}